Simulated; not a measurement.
{"material": "amorphous Pb₁₉Al₁₅La₁₅Te₅₁ oxide", "nominal_atomic_percent": {"Al": 5.64, "La": 5.64, "O": 62.41, "Pb": 7.14, "Te": 19.17}, "how_its_cells_were_made": "The learned potential PET-MAD-S 1.6 cooled 6 melts of about 100 atoms (starting temperature 3100 to 3600 K) at 68 to 79 K/ps, with its pressure corrected to DFT's, to 45% of their starting temperature, and then to 300 K in a few ps. VASP, in r²SCAN+rVV10 without spin, then relaxed each glass's atoms and volume at 0 K. Springs kept the hot anions from pairing. So fast a quench leaves more disorder than a real glass has, and the composition may really crystallise or unmix.", "cells": 6, "density": {"method": "The volume that VASP's r²SCAN+rVV10 gave after the learned potential's quench.", "known_error": "It was 4% from the measured density (root mean square) in 45 oxide glasses and dense films.", "g_per_cm3": 5.9}, "thermal_conductivity": {"method": "Calculated by the harmonic theory of Allen and Feldman, in r²SCAN+rVV10 without spin, by our plane-wave PAW DFT code. That relaxed each cell's atoms again at its volume, to 0.003 eV/Å, and found its force constants by perturbation theory, at 500 eV and Γ. They were interpolated to 4×4×4 wavevectors, with the long-ranged forces of the Born charges. A mode's diffusivity sums its couplings to the others by the heat flux, and we gave that sum's delta function a Gaussian's standard deviation of 0.85 to 0.92 meV, which is four spacings of the lower half of the modes. The modes have Bose–Einstein statistics, and the structure is frozen at every temperature. Anharmonicity, the long free paths of sound waves, any electrons' heat and a film's interfaces are left out.", "known_error": "It usually reads low, and it failed its check on films. For about 55 bulk oxide glasses at room temperature, it gave a median 0.8 of the measured value, and 0.65 to 1.1 for eight in ten. About a quarter of those were measured as diffusivities, which we multiplied by our own heat capacities. For 19 oxide and nitride films the median was 0.8 too, but that range was 0.5 to 1.6, and it predicted the changes between one laboratory's films no better than assuming none. In–Zn and In–Ga–Zn oxides read 0.45 to 0.75, and no oxide of Hf or Zr could be checked. Other temperatures are nearly unchecked, and the cold values can be much lower still, as Si₃N₄'s was at 100 K.", "numerical_tests": "In tests on three to fourteen oxide cells each, other k-points, a higher cutoff or HSE06 moved the value at 300 K by under 2%. Twice the atoms moved Al₂O₃'s by 2%, and SiO₂'s by −1 ± 8%. VASP's force constants, with our own sum, agreed within 3% in two cells.", "cautions": ["Some of these results are doubtful; see the notes after them."], "at_300_k_w_per_m_k": 0.449, "its_standard_error_over_the_cells": 0.01, "by_cell_at_300_k_w_per_m_k": {"1": 0.447, "2": 0.444, "3": 0.474, "4": 0.474, "5": 0.446, "6": 0.409}, "thermal_diffusivity_at_300_k_mm2_per_s": 0.227, "by_temperature_w_per_m_k": {"100 K": 0.272, "150 K": 0.342, "200 K": 0.391, "250 K": 0.425, "300 K": 0.449, "400 K": 0.479, "500 K": 0.497, "600 K": 0.507}, "notes_on_the_results": {"cautions": ["In cells 3, 4 and 6, some interpolated modes away from Γ are imaginary, and are left out."]}}, "minimum_thermal_conductivity": {"method": "Cahill and Pohl's formula, for comparison, with the speeds of sound from Voigt's averages of VASP's r²SCAN+rVV10 elastic constants. For those a learned potential proposed how the ions follow a strain.", "known_error": "For about 75 oxides and nitrides, the value at 300 K was a median 1.0 times the measured one, and 0.7 to 1.6 for eight in ten. Such cells' Young's moduli average about a fifth under the measured ones, so the speeds are probably a tenth low.", "longitudinal_and_transverse_speeds_km_per_s": [3.16, 1.74], "at_300_k_w_per_m_k": 0.55, "at_high_temperature_w_per_m_k": 0.57}, "thermodynamics": {"method": "Our harmonic sums over the same r²SCAN+rVV10 modes of our DFT code, at constant volume.", "known_error": "They weren't checked against measurements. They leave out anharmonicity, expansion, the glass transition and the configurational entropy.", "heat_capacity_j_per_g_k": {"100 K": 0.174, "150 K": 0.234, "200 K": 0.278, "250 K": 0.311, "300 K": 0.335, "400 K": 0.367, "500 K": 0.385, "600 K": 0.396}, "vibrational_entropy_at_300_k_j_per_k_and_mole_of_atoms": 25.3, "zero_point_energy_mev_per_atom": 60.4}, "vibrations": {"method": "Our sums over the same harmonic r²SCAN+rVV10 modes and Allen–Feldman diffusivities of our DFT code, with the cells pooled. A participation ratio is 1 where all atoms share a mode's energy equally.", "known_error": "They weren't checked against measurements. In four cells of various glasses, VASP's wavenumbers agreed within about 5 cm⁻¹ (root mean square). So small a cell describes the lowest band poorly, and overstates a localised mode's participation ratio.", "columns": ["per cent of the modes", "their mean diffusivity in mm²/s", "per cent of the conductivity at 300 K", "their mean participation ratio at Γ", "per cent of the infrared intensity at Γ, by the Born charges of every cell"], "by_wavenumber_per_cm": {"0 to 50": [6.0, 0.425, 14.2, 0.19, 0.6], "50 to 100": [13.0, 0.279, 20.2, 0.26, 2.3], "100 to 150": [11.5, 0.239, 14.9, 0.33, 3.8], "150 to 200": [9.1, 0.209, 10.1, 0.36, 4.8], "200 to 250": [7.8, 0.202, 8.0, 0.33, 6.0], "250 to 300": [7.0, 0.201, 6.8, 0.31, 7.2], "300 to 350": [7.1, 0.201, 6.6, 0.3, 8.5], "350 to 400": [6.2, 0.211, 5.6, 0.28, 8.1], "400 to 450": [4.7, 0.182, 3.4, 0.23, 5.4], "450 to 500": [3.3, 0.134, 1.6, 0.15, 4.6], "500 to 550": [2.4, 0.104, 0.9, 0.12, 4.2], "550 to 600": [2.7, 0.113, 0.9, 0.1, 7.2], "600 to 650": [4.2, 0.158, 1.8, 0.13, 12.1], "650 to 700": [4.8, 0.187, 2.2, 0.17, 10.9], "700 to 750": [4.7, 0.184, 1.9, 0.16, 6.6], "750 to 800": [3.3, 0.109, 0.7, 0.1, 3.8], "800 to 850": [1.4, 0.065, 0.2, 0.05, 2.7], "850 to 900": [0.4, 0.025, 0.0, 0.02, 0.7], "900 to 950": [0.3, 0.011, 0.0, 0.02, 0.5], "950 to 1000": [0.1, 0.008, 0.0, 0.02, 0.1]}}, "dielectric_response": {"method": "Perturbation theory in r²SCAN+rVV10 by our DFT code, on a shifted 2×2×2 mesh, with the ions' part from the harmonic modes at Γ. One soft mode can dominate that part in a cell, so these are medians over every cell.", "known_error": "These weren't themselves checked against measurements. In 356 oxide cells both constants were a median 2% above those of a method in VASP, whose static constant erred by about 25% against measured oxides. That one was 1.6 to 1.8 times too high for five of nine films with much La or Zr, and only 0.4 to 0.6 of the four highest measured constants, those of Nb₂O₅, SrTa₂O₆, LaLuO₃ and a bismuth borate.", "electronic_dielectric_constant": 4.19, "static_dielectric_constant": 19.1, "mean_born_charges_e": {"Al": 2.98, "La": 4.31, "O": -2.16, "Pb": 3.09, "Te": 3.73}}, "run_times": ["r²SCAN+rVV10 relaxation, perturbation theory with a field and Allen–Feldman sums in our DFT code, 6 runs (96 to 101 atoms): 602 to 881 s each on 16 vCPUs (AMD EPYC)."]}